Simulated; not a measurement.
{"what": "One He atom of 15 eV hits bare W(100), along the normal, as an ion from a plasma would", "aimed_at": "point 17 of an evenly scattered sequence", "series": "Other records change one of the energy, the projectile, the angle, the aim and the surface.", "method": "Born–Oppenheimer dynamics on r²SCAN forces from plane-wave PAW DFT in VASP, at a cutoff of 400 eV, with the PAW files W_sv_GW and He_GW, one k-point off Γ, Gaussian smearing of 0.2 eV and no dipole correction. Our script moved the atoms by velocity Verlet, with a varying time step. The slab was relaxed in r²SCAN, to forces of 0.04 eV/Å, and starts at rest, with no thermal or zero-point motion. The He arrives as a neutral atom with 15 eV far from the surface, and stands for an ion that has been neutralised on its way in. The atoms at the slab's back are on weak springs, with friction and a mass of at least 16 daltons, so that they take up the shock as a deep solid would. Atoms over 3.6 Å to the side of the first contact have a weaker friction, which takes up what would have spread sideways, unless the projectile has touched them or they're off their sites. Spin-polarised states are tried as atoms come loose, but only for H and for those with two or more unpaired electrons when free, and not always for fast ones, which can be taken out from 1 Å beyond a bond's length. If a trial's state is lower, and the atom or group that gains the moment is loose, that gets the difference back as motion, having been pulled back by too high a state. Otherwise the difference is lost. Whatever comes clear of the slab is taken out of the cell, and its energy is corrected for the rest of its way by calculating it and the slab apart. The run ends 60 fs after the last atom had 1 eV or was on its way out, or at a limit of time or steps. It goes on for up to 510 fs after the hardest collision while a halogen, or a projectile heavier than He, is driven in and most of the energy is potential, since it may then rebound. If a bond has changed, an atom other than H is over 2 Å from its place, or the slab has gained or lost an atom, it's then relaxed with its back held, which is a sudden quench.", "surface": "The slab was cut from the bulk crystal, with 7 atomic layers. The lowest 2 are held at the bulk's places. The cell is narrower than the usual one, in which the electrons converged too slowly. That should matter little, since He of this energy hardly moves W. For this impact it was thickened by 1.6 Å of its crystal. The cell is W₆₄, over 80 Å², and 11.1 Å thick. Here only 8 atoms count as its back, and the rest are free. In r²SCAN its top layer relaxed into the c(2×2) zigzag, with its atoms 0.28 Å to either side of their ideal places.", "known_errors": "This is one trajectory, and no yield or mean. The first collision changes smoothly with the aim and the energy, but what leaves and what damage stays can change wholly with a shift of a few tenths of an Å, as a real surface's vibrations would bring. The surface is undamaged, where one under a plasma is soon disordered. The electrons stay in their ground state, so an ion's neutralisation energy and any heating of the electrons are left out. Along the part of its path that lies no more than 1 Å outside the slab, Lindhard and Scharff's formula puts the projectile's loss to them at 3.4 eV (23% of its energy), which is only a rough guide for so slow an atom. The usual cells' sizes and frictions were tested with the learned potential NEP89 and a ZBL repulsion, on 780 impacts of Ar at 25 to 75 eV on 13 surfaces, against cells of about 800 to 1,500 atoms, which for the amorphous ones were wider but no deeper. The projectile's fate was the same in 97%, and the energy that it kept differed by a mean 0.4% of the impact's. Where either cell lost an atom off its top, both lost as many in about 70%. The counts of broken bonds differed by 28% of their mean. In r²SCAN this method passed our check against measured scattering and trapping of noble gases on Pt and W, which doesn't test damage or sputtering. For Xe of 4 to 14 eV on Pt(111), the 89 of 96 trajectories that left at the measured angles lost a mean 47% of their energy, against 53% measured at 800 K (Rettner, Barker and Bethune, Phys. Rev. Lett. 67, 2183 (1991), read off a later replot). Their mean error was 11% of the loss, and 34% of its larger changes, of which 94% had the right sign. That met the mark that we had set beforehand. Of He atoms of 8, 15 and 25 eV on W(100), in a narrower cell of 64 atoms with the c(2×2) reconstruction, 0 of 32, 4 of 32, 9 of 32 weren't reflected, which a thin slab and a short run overstate, against 1%, 6%, 20% measured (van Gorkum and Kornelsen, Radiat. Eff. 52, 25 (1980)). That met the mark that we had set beforehand.", "depths": "Depths count down from the host's top, which is the highest atom of its own elements in the slab at rest, outside any loose molecule, and are negative above that. Bonds are judged by distance.", "first_atoms_near_the_line_of_flight_in_r²SCAN": [{"atom": "W", "depth_Å": 0.0, "off_the_line_by_Å": 1.81, "bonded_to": "9 W", "its_shortest_bond_Å": 2.49, "Bader_charge_e": -0.11}, {"atom": "W", "depth_Å": 0.0, "off_the_line_by_Å": 1.89, "bonded_to": "9 W", "its_shortest_bond_Å": 2.49, "Bader_charge_e": -0.11}, {"atom": "W", "depth_Å": 1.5, "off_the_line_by_Å": 1.13, "bonded_to": "13 W", "its_shortest_bond_Å": 2.49, "Bader_charge_e": 0.07}, {"atom": "W", "depth_Å": 1.5, "off_the_line_by_Å": 1.98, "bonded_to": "13 W", "its_shortest_bond_Å": 2.49, "Bader_charge_e": 0.07}], "outcome_in_r²SCAN": "The He is still trapped at the end, and once relaxed lies 8.4 Å beneath the host's top, 1.85 Å from the nearest W. Nothing leaves within 312 fs. Once relaxed, the slab's remaining atoms are within 0.2 Å of their places, and no bond between them is broken or new.", "the_trajectory_in_r²SCAN": {"fs": 312, "steps": 262, "the_projectile's_greatest_depth_Å": 6.79, "its_closest_approaches_Å": {"W": 1.25}, "greatest_kinetic_energy_of_one_of_the_slab's_atoms_eV": {"W": {"in_the_trajectory": 1.34, "from_a_head-on_collision_of_two_free_atoms": 1.25}}, "where_the_energy_is_at_the_end_eV": {"the_motion_of_all_that_left": 0.0, "the_motion_of_all_that_stayed": 2.8, "potential_energy": 10.47, "taken_up_by_friction": 1.82, "lost_by_the_total's_error": -0.1}, "some_steps": {"columns": ["fs", "the projectile's depth, Å", "its kinetic energy, eV", "its nearest atom, Å", "the slab's kinetic energy, eV", "the potential energy, eV"], "rows": [[0.5, -3.02, 14.94, "W 3.52", 0.0, 0.06], [2.9, -2.37, 14.81, "W 2.98", 0.0, 0.19], [5.4, -1.72, 14.49, "W 2.50", 0.0, 0.51], [7.8, -1.07, 13.8, "W 2.10", 0.0, 1.2], [10.4, -0.43, 12.26, "W 1.86", 0.0, 2.75], [13.2, 0.22, 10.14, "W 1.72", 0.01, 4.86], [16.3, 0.85, 6.98, "W 1.37", 0.08, 7.99], [19.9, 1.4, 7.33, "W 1.56", 0.27, 7.39], [46.5, 5.55, 1.98, "W 1.25", 1.18, 11.92], [56.4, 5.71, 1.42, "W 1.29", 1.75, 11.91], [124.6, 5.4, 2.67, "W 1.79", 2.24, 10.01], [195.7, 5.62, 2.13, "W 1.73", 3.81, 8.4], [301.3, 6.57, 0.22, "W 1.66", 2.96, 10.21]]}}, "the_hardest_collision": {"about": "The step with the greatest force on the projectile, before anything had left. Its potential energy counts from the slab at rest and the projectile far away, and is a single point in each method on r²SCAN's structures. ", "fs": 46.5, "depth_Å": 5.55, "nearest_atom": "W", "distance_Å": 1.25, "r²SCAN_force_eV_per_Å": 26.4, "the_projectile's_kinetic_energy_eV": 1.98, "potential_energy_eV": {"r²SCAN": 11.92, "r²SCAN+rVV10": 11.87, "PBEsol": 11.38, "RPBE": 12.41}, "the_methods'_spread": "1.03 eV, which is 7% of the impact's energy"}, "afterwards": {"about": "The slab was relaxed in r²SCAN to forces of 0.07 eV/Å, which can leave a few tenths of an eV of strain. The lasting energy is that of this slab over the untouched slab's and the free projectile's. The other methods' are single points on r²SCAN's structures. One k-point couples the damage to its periodic images, so each method's value includes +0.09 eV, by which a shifted 2×2 mesh changes r²SCAN's on the same structures.", "lasting_energy_eV (negative is downhill)": {"r²SCAN": 5.83, "r²SCAN+rVV10": 5.8, "PBEsol": 5.59, "RPBE": 6.14}, "methods_on_its_sign": "they agree", "the_projectile's_place": "2.54 2.58 -8.37"}, "starting_structure": {"about": "36 atoms at and beneath the first contact, relaxed in r²SCAN. All places are in Cartesian Å, with x and y from the aim, and z from the host's top. The line of flight crosses x = y = 0 at z = 2.00.", "cell": [[0.0, 8.942, 0.0], [-8.942, -4.471, 0.0], [0.0, 0.0, 25.1]], "atoms": ["W -0.77 1.63 0.00", "W 1.49 -1.16 0.00", "W -0.77 -2.84 0.00", "W -2.98 -1.16 0.00", "W 1.49 3.32 0.00", "W 3.70 1.64 0.00", "W -2.98 3.31 0.00", "W 3.70 -2.83 0.00", "W -0.76 -0.84 -1.50", "W 1.48 1.32 -1.50", "W -2.99 1.32 -1.50", "W 1.48 -3.15 -1.50", "W -0.76 3.63 -1.50", "W 3.71 -0.84 -1.50", "W -2.99 -3.15 -1.50", "W 3.71 3.63 -1.50", "W -0.76 1.37 -3.10", "W 1.48 -0.89 -3.10", "W -2.99 -0.89 -3.10", "W -0.76 -3.10 -3.10", "W 1.48 3.58 -3.10", "W 3.72 1.37 -3.10", "W -2.99 3.58 -3.10", "W 3.71 -3.10 -3.10", "W -0.75 -0.87 -4.66", "W 1.49 1.36 -4.66", "W -2.98 1.36 -4.66", "W 1.49 -3.11 -4.66", "W -0.75 3.60 -4.66", "W 3.72 -0.87 -4.66", "W -2.98 -3.11 -4.66", "W 3.72 3.60 -4.66", "W -0.75 1.36 -6.27", "W 1.49 -0.87 -6.27", "W -2.98 -0.87 -6.27", "W -0.75 -3.11 -6.27"]}, "run_times": ["r²SCAN relaxation in VASP, 3 runs (64 atoms): 2,251 to 3,655 s each on 32 vCPUs (AMD EPYC).", "single points of a free atom or molecule in VASP, in several spin states (r²SCAN) (1 atoms): 33 s on 16 vCPUs (AMD EPYC).", "a leg of a r²SCAN trajectory in VASP, 2 runs (65 atoms): 4,234 to 12,073 s each on 32 vCPUs (AMD EPYC).", "r²SCAN relaxation in VASP, after an impact (65 atoms): 1,908 s on 32 vCPUs (AMD EPYC).", "single points in VASP (r²SCAN, r²SCAN+rVV10, PBEsol, RPBE), 3 runs (64 to 65 atoms): 1,087 to 1,381 s each on 32 vCPUs (AMD EPYC, Intel Xeon).", "single points of a free atom or molecule in VASP, in several spin states (r²SCAN, r²SCAN+rVV10, PBEsol, RPBE) (1 atoms): 79 s on 16 vCPUs (AMD EPYC).", "single point in VASP (r²SCAN), 2 runs (64 to 65 atoms): 1,245 to 1,323 s each on 32 vCPUs (Intel Xeon).", "r²SCAN single point in VASP, with Bader's charges by critic2 (64 atoms): 726 s on 32 vCPUs (Intel Xeon)."]}